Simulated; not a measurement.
{"formula": "CsSrTmBr6", "space_group": "P312", "property": "refractive index and optical absorption", "method": {"name": "r²SCAN+rVV10 by independent particles, moved to HSE06's gap, without excitons, local fields, phonons or spin–orbit coupling", "program": "our DFT code", "known_error": "We have no test with 4f electrons held in the core, and in our tests on 54 other crystals with direct gaps over 1.2 eV, it missed the refractive index measured below the gap by 3% on average."}, "notes": ["The 4f electrons of Tm are held in the core, so every transition from or to them is missing, and the real crystal can absorb light below these onsets.", "The onsets rest on HSE06's gap, which is too narrow in such halides, and leave out excitons, which lower a real edge and so take back part of that error. In our tests on five, that gap lay from 1.5 eV under the measured edge of absorption to 0.3 above it.", "Coordinates of k are in the reciprocal axes of the conventional cell.", "The remaining notes are on the crystal's structure and ground state.", "Tm is calculated as trivalent, with its 4f electrons held in the core, so their moment and levels are left out. Its PAW file is pslibrary's, regenerated with an added f projector that was set by agreement with VASP.", "Tm's empty 4f level may really lie below the conduction band, and narrow the gap.", "The gap in r²SCAN+rVV10 is usually too narrow, unless a real 4f level lies inside it."], "values": {"refractive_index_at_long_wavelengths": 1.68, "electronic_permittivity": 2.84, "refractive_index_at_589_nm": 1.71, "refractive_index_at_589_nm_by_polarisation": {"across c": 1.72, "along c": 1.71}, "birefringence_at_long_wavelengths": 0.007, "birefringence_at_589_nm": 0.008, "abbe_number": 34, "onset_of_direct_absorption_at_1_per_μm_eV": 6.12, "onset_above_band_gap_eV": 0.08, "onset_of_direct_absorption_at_10_per_μm_eV": 6.23, "direct_absorption_at_589_nm_per_μm": 0, "efficiency_of_an_ideal_solar_cell_0.5_μm_thick_by_direct_absorption_percent": 0.0}, "structure": {"cell": {"a": 7.619, "c": 7.394}, "sites": [["Cs", "1a", 0, 0, 0], ["Sr", "1d", "1/3", "2/3", 0.5], ["Tm", "1f", "2/3", "1/3", 0.5], ["Br", "6l", 0.3927, 0.0269, 0.7213]], "relaxed_in": "r²SCAN+rVV10", "starting_structure": "a calculated one from the Alexandria database"}, "ground_state": {"method": "r²SCAN+rVV10", "program": "our DFT code", "energy_above_hull_meV_per_atom": 53, "magnetic_order_without_4f_moments": "none"}, "notes_on_the_results": {"notes": ["Every transition is moved up by 0.72 eV, which makes the least direct gap 6.11 eV, as in HSE06. The band gap in HSE06 is 6.04 eV, and without phonons nothing is absorbed between the two.", "The transition across r²SCAN+rVV10's least direct gap, at a point near k = (0.33, 0.33, 0.03), is weak: its Kane energy 2|p|²/m is 0.04 eV, as a mean over polarisations (0.06 across c and 0.00 along c). The first transition at that point whose mean Kane energy is 1 eV or more lies 0.33 eV higher.", "The polarisations' onsets lie close together: their spread, from where one reaches 1 per μm to where all do, is 0.03 eV.", "Up to 13 eV, the mean ε₂, smoothed by 0.1 eV, has peaks of 5.2 at 6.6 eV, 4.3 at 8.8 eV and 2.4 at 11.6 eV."]}, "run_times": {"this_property": ["Our DFT code, HSE06 single point with band energies (9 atoms, 3×3×3 k-mesh, bands at 5 k-points): 2.0 min on 16 vCPUs (Intel Xeon).", "Our DFT code, r²SCAN+rVV10 single point with independent-particle optics (9 atoms, 4×4×4 k-mesh, 108 bands, k·p interpolation between the k-points): 82 s on 4 vCPUs (Intel Xeon).", "Our DFT code, r²SCAN+rVV10 single point with independent-particle optics (9 atoms, 4×4×4 k-mesh, 1 k-point for the optics, 43 empty bands): 48 s on 4 vCPUs (Intel Xeon).", "Together these used 41 vCPU-minutes."]}}